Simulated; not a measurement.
{"formula": "HgGa4P4Se", "space_group": "R3m", "property": "Seebeck coefficient against doping and temperature", "of": {"carriers": "electrons"}, "method": {"name": "Boltzmann equation at a constant relaxation time, on r²SCAN's bands with spin–orbit coupling", "program": "The DFT code and BoltzTraP2 26.3.1", "known_error": "In our only tests with gaps over 1 eV in r²SCAN, on three oxides and TiCoSb, whose gaps reach 2.2 eV, it fell short of all 14 measured coefficients, typically by a third. Our checks add no k-points between the lines that a note describes, so a value can occasionally be off by several times what they show, above all where many bands cross near an edge, as in a supercell."}, "notes": ["Each mass is that of one parabolic band with as many electrons and the same conductivity or Seebeck coefficient.", "The values without an axis are for grains of all orientations side by side.", "While one sign of carrier conducts, the coefficient depends on how the relaxation time changes with energy, and not on its length. The second set of values has scattering in proportion to the density of states, which in doped crystals missed measurements by more, nearly always falling short, and sometimes had the wrong sign.", "Doping only moves the Fermi level in the static crystal's bands, which is crude at 10²¹ per cm³. Phonon drag and polarons are left out, and whether the crystal can be so doped or so heated isn't calculated.", "The remaining notes are on the crystal's structure and ground state.", "With spin–orbit coupling a gap in r²SCAN is usually too narrow, so it needn't be nearer the real one than the gap without."], "caution": "The crystal's structure or ground state is in some doubt; see the notes after the results.", "values": {"net_doping_per_cm3": [1e+18, 1e+19, 1e+20, 1e+21], "seebeck_coefficient_microvolt_per_K": {"300 K": [-230, -120, -112, -46], "600 K": [-445, -287, -187, -84], "900 K": [-597, -408, -250, -118]}, "seebeck_coefficient_with_scattering_by_density_of_states_microvolt_per_K": {"300 K": [-170, -23, 29, -16], "600 K": [-283, -105, 14, -19], "900 K": [-386, -195, -40, -20]}, "seebeck_coefficient_by_axis_microvolt_per_K": {"a": {"300 K": [-229, -121, -118, -50], "600 K": [-455, -298, -199, -90], "900 K": [-611, -423, -263, -125]}, "c": {"300 K": [-231, -117, -99, -34], "600 K": [-429, -268, -164, -67], "900 K": [-567, -379, -222, -98]}}, "conductivity_over_relaxation_time_1e18_per_ohm_m_s": {"300 K": [0.22, 1.8, 12, 76], "600 K": [0.15, 1.4, 11, 73], "900 K": [0.11, 1.1, 9.2, 69]}, "conductivity_over_relaxation_time_by_axis_1e18_per_ohm_m_s": {"a": {"300 K": [0.21, 1.7, 11, 85], "600 K": [0.14, 1.3, 11, 82], "900 K": [0.11, 1.1, 9.6, 78]}, "c": {"300 K": [0.26, 2.2, 13, 57], "600 K": [0.17, 1.5, 11, 55], "900 K": [0.11, 1.0, 8.6, 52]}}, "undoped_seebeck_coefficient_microvolt_per_K": {"600 K": -764, "900 K": -560}, "undoped_seebeck_coefficient_with_scattering_by_density_of_states_microvolt_per_K": {"600 K": -918, "900 K": -610}, "undoped_seebeck_coefficient_by_axis_microvolt_per_K": {"a": {"600 K": -615, "900 K": -459}, "c": {"600 K": -1081, "900 K": -826}}, "undoped_conductivity_over_relaxation_time_1e18_per_ohm_m_s": {"600 K": 7.9e-05, "900 K": 0.0057}, "undoped_conductivity_over_relaxation_time_by_axis_1e18_per_ohm_m_s": {"a": {"600 K": 8.1e-05, "900 K": 0.0062}, "c": {"600 K": 7.6e-05, "900 K": 0.0047}}, "undoped_carriers_of_each_sign_per_cm3": {"600 K": 430000000000000.0, "900 K": 4.3e+16}, "fermi_level_above_the_conduction_band_bottom_eV": {"300 K": [0.01, 0.12, 0.23, 0.43], "600 K": [-0.08, 0.04, 0.2, 0.42], "900 K": [-0.24, -0.06, 0.14, 0.4]}, "conductivity_mass_in_electron_masses": {"300 K": [0.13, 0.15, 0.24, 0.37], "600 K": [0.18, 0.2, 0.27, 0.39], "900 K": [0.26, 0.27, 0.31, 0.41]}, "seebeck_mass_in_electron_masses": {"300 K": [0.12, 0.21, 0.89, 1.5], "600 K": [0.34, 0.46, 0.92, 1.5], "900 K": [0.75, 0.8, 1.1, 1.5]}, "highest_power_factor_over_relaxation_time_1e10_W_per_m_K2_s": {"300 K": 16, "600 K": 52, "900 K": 97}, "doping_at_that_power_factor_per_cm3": {"300 K": 9e+20, "600 K": 8e+20, "900 K": 9e+20}, "seebeck_coefficient_at_that_power_factor_microvolt_per_K": {"300 K": -48, "600 K": -91, "900 K": -122}, "with_a_coefficient_of_at_least_100_microvolt_per_K": {"highest_power_factor_over_relaxation_time_1e10_W_per_m_K2_s": {"300 K": 15, "600 K": 52}, "doping_at_that_power_factor_per_cm3": {"300 K": 1e+20, "600 K": 7e+20}, "seebeck_coefficient_at_that_power_factor_microvolt_per_K": {"300 K": -101, "600 K": -100}}, "gap_of_these_bands_eV": 1.1}, "structure": {"cell": {"a": 3.904, "c": 49.27}, "sites": [["Hg", "3a", 0, 0, 0], ["Ga", "3a", 0, 0, 0.1919], ["Ga", "3a", 0, 0, 0.398], ["Ga", "3a", 0, 0, 0.5885], ["Ga", "3a", 0, 0, 0.795], ["P", "3a", 0, 0, 0.0494], ["P", "3a", 0, 0, 0.2399], ["P", "3a", 0, 0, 0.4461], ["P", "3a", 0, 0, 0.843], ["Se", "3a", 0, 0, 0.6374]], "relaxed_in": "r²SCAN", "starting_structure": "a calculated one, made by putting other elements into a structure from the Materials Project or the Crystallography Open Database and relaxing it with the learned potential PET-OMat"}, "ground_state": {"method": "r²SCAN", "program": "dft", "energy_above_hull_meV_per_atom": 29, "magnetic_order": "none"}, "notes_on_the_results": {"notes": ["The bands have a gap of 1.10 eV, against a gap of 1.20 eV without spin–orbit coupling.", "The sums count the calculated bands' states within 1.2 eV of the band edges, with BoltzTraP2's limit on the Fermi function's argument (fd._FD_XMAX) set to 60. For the second set, our script finds the mean squared velocity at each energy in bins of 0.005 meV, on up to eight randomly shifted k-meshes.", "BoltzTraP2 interpolated the bands from 629 k-points that symmetry leaves distinct, and misses further points near the edges by about 1 meV. The crystal's lattice planes lie up to 16.4 Å apart, so each k-point near a band edge was put on a line of 16 across the zone, at right angles to those planes. As a check, the sums were repeated with lines of half as many, and with a Fourier series that is smoother from one line to the next, each time with other random shifts. That changes the given tables of Seebeck coefficients and conductivities by 4% or less, with a coefficient's size taken as at least 86 μV/K and at most 500.", "The undoped values hang on the gap, and the coefficient above all on the assumption that electrons and holes have the same relaxation time. At 600 and 900 K they hold only for a perfect crystal, since a real one's defects can outnumber so few carriers. At 300 K so few carriers cross the gap that they aren't given.", "The highest power factor is sought among the dopings of 10¹⁷ to 10²¹ per cm³ that give the coefficient the carriers' own sign, and leave the Fermi level within 0.5 eV of the gap. At 300 and 600 K its coefficient is under 100 μV/K in size, so the carriers' own conduction of heat would leave a poor thermoelectric.", "The remaining notes are on the crystal's structure and ground state.", "Without spin–orbit coupling, a narrow gap in r²SCAN of a compound of Sb, Te, Hg or Tl can be too wide as well as too narrow."]}, "run_times": {"this_property": ["r²SCAN+SOC single point with band energies, 4 runs (10 atoms, 49 k-points): from 11 s (bands at 12 k-points) to 25 s (bands at 81 k-points) on 16 vCPUs (AMD EPYC), summing to 71 s.", "r²SCAN+SOC single point with band energies, 2 runs (10 atoms, 49 k-points, bands at 248 k-points): 2.1 to 2.9 min each on 16 vCPUs (Intel Xeon).", "BoltzTraP2, band interpolation and Boltzmann transport, 3 runs (10 atoms, 24 bands): from 64 s (361 irreducible k-points) to 78 s (629 irreducible k-points) on 4 vCPUs (AMD EPYC), summing to 3.6 min.", "Together these used 1.9 vCPU-hours."]}}